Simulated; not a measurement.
{"formula": "CaAlSiO4F", "space_group": "C2/c", "property": "Seebeck coefficient against doping and temperature", "of": {"carriers": "electrons"}, "method": {"name": "Boltzmann equation at a constant relaxation time, on HSE06's bands with spin–orbit coupling, as our own script fitted them to its levels and r²SCAN's", "program": "The DFT code and BoltzTraP2 26.3.1"}, "notes": ["BoltzTraP2 interpolated the bands from 177 k-points that symmetry leaves distinct, and misses further points near the edges by about 1 meV.", "Each mass is that of one parabolic band with as many electrons and the same conductivity or Seebeck coefficient.", "The values without an axis are for grains of all orientations side by side. In so low a symmetry the axes are the conductivity's principal ones, which are found anew at each doping and temperature.", "While one sign of carrier conducts, the coefficient depends on how the relaxation time changes with energy, and not on its length. The second set of values has scattering in proportion to the density of states, which in doped crystals missed measurements by more, nearly always falling short, and sometimes had the wrong sign.", "The highest power factor is sought among the dopings of 10¹⁷ to 10²¹ per cm³ that give the coefficient the carriers' own sign, and leave the Fermi level within 0.5 eV of the gap.", "Doping only moves the Fermi level in the static crystal's bands, which is crude at 10²¹ per cm³. Phonon drag and polarons are left out, and whether the crystal can be so doped or so heated isn't calculated.", "The remaining notes are on the crystal's structure and ground state.", "The gap in r²SCAN is typically 20 to 30% too narrow, by our tests."], "caution": "Some of these results are doubtful; see the notes after them.", "values": {"net_doping_per_cm3": [1e+18, 1e+19, 1e+20, 1e+21], "seebeck_coefficient_microvolt_per_K": {"300 K": [-398, -208, -66, null], "600 K": [-488, -293, -120, null], "900 K": [-542, -345, -162, null]}, "seebeck_coefficient_with_scattering_by_density_of_states_microvolt_per_K": {"300 K": [-348, -165, -42, null], "600 K": [-440, -246, -84, null], "900 K": [-492, -296, -119, null]}, "seebeck_coefficient_by_axis_microvolt_per_K": {"best conducting": {"300 K": [-399, -209, -67, null], "600 K": [-490, -294, -122, null], "900 K": [-544, -347, -164, null]}, "second": {"300 K": [-397, -207, -65, null], "600 K": [-487, -292, -119, null], "900 K": [-540, -344, -160, null]}, "third": {"300 K": [-398, -208, -66, null], "600 K": [-488, -293, -120, null], "900 K": [-541, -344, -161, null]}}, "conductivity_over_relaxation_time_1e18_per_ohm_m_s": {"300 K": [0.059, 0.58, 5.6, null], "600 K": [0.057, 0.57, 5.5, null], "900 K": [0.055, 0.55, 5.4, null]}, "conductivity_over_relaxation_time_by_axis_1e18_per_ohm_m_s": {"best conducting": {"300 K": [0.068, 0.68, 6.6, null], "600 K": [0.067, 0.67, 6.5, null], "900 K": [0.066, 0.66, 6.4, null]}, "second": {"300 K": [0.055, 0.54, 5.1, null], "600 K": [0.053, 0.52, 5.0, null], "900 K": [0.051, 0.51, 4.9, null]}, "third": {"300 K": [0.053, 0.52, 5.0, null], "600 K": [0.051, 0.51, 4.9, null], "900 K": [0.05, 0.5, 4.8, null]}}, "fermi_level_above_the_conduction_band_bottom_eV": {"300 K": [-0.05, 0.02, 0.16, null], "600 K": [-0.16, -0.04, 0.14, null], "900 K": [-0.29, -0.11, 0.12, null]}, "conductivity_mass_in_electron_masses": {"300 K": [0.48, 0.48, 0.5, null], "600 K": [0.49, 0.5, 0.51, null], "900 K": [0.51, 0.51, 0.52, null]}, "seebeck_mass_in_electron_masses": {"300 K": [0.48, 0.48, 0.49, null], "600 K": [0.48, 0.48, 0.49, null], "900 K": [0.49, 0.49, 0.49, null]}, "highest_power_factor_over_relaxation_time_1e10_W_per_m_K2_s": {"300 K": 2.9, "600 K": 8.0, "900 K": 14}, "doping_at_that_power_factor_per_cm3": {"300 K": 3e+19, "600 K": 8e+19, "900 K": 1e+20}, "seebeck_coefficient_at_that_power_factor_microvolt_per_K": {"300 K": -131, "600 K": -132, "900 K": -136}, "gap_of_these_bands_eV": 7.27}, "structure": {"cell": {"a": 6.445, "b": 8.503, "c": 6.923, "beta": 114.81}, "sites": [["Ca", "4e", 0, 0.3356, 0.25], ["Al", "4a", 0, 0, 0], ["Si", "4e", 0, 0.6855, 0.25], ["O", "8f", 0.0981, 0.2054, 0.6113], ["O", "8f", 0.196, 0.4345, 0.9075], ["F", "4e", 0, 0.0676, 0.25]], "relaxed_in": "r²SCAN", "starting_structure": "a measured one from the Crystallography Open Database"}, "ground_state": {"method": "r²SCAN", "program": "dft", "energy_above_hull_meV_per_atom": 0, "magnetic_order": "none"}, "notes_on_the_results": {"notes": ["The bands are r²SCAN's, corrected by a fit to HSE06's own levels at 43 k-points. Near the edges the fit misses a point that is left out of it by about 1 meV, on average.", "The bands have a gap of 7.27 eV, against a gap of 6.18 eV in r²SCAN with spin–orbit coupling.", "Within 0.3 eV of their bottom, the conduction bands have minima at Γ (one valley).", "A null Seebeck coefficient at one doping is where the Fermi level would lie over 0.5 eV beyond the gap, which wasn't calculated."], "on_the_method": {"known_error": "In our only tests with gaps over 1 eV in r²SCAN, on three oxides and TiCoSb, whose gaps reach 2.2 eV, it fell short of all 14 measured coefficients, typically by a third."}}, "run_times": {"this_property": ["r²SCAN+SOC single point with band energies, 5 runs (16 atoms, 63 k-points): from 15 s (bands at 40 k-points) to 28 s (bands at 72 k-points) on 16 vCPUs (AMD EPYC), summing to 1.7 min.", "Gaussian-process model of a hybrid's correction to the bands, 3 runs: 1 to 2 s each on 4 vCPUs (AMD EPYC), summing to 4 s.", "HSE06+SOC single point with band energies, 2 runs (16 atoms, 3×3×3 k-mesh, light settings): 83 s (bands at 15 k-points) and 1.8 min (bands at 18 k-points) on 16 vCPUs (AMD EPYC).", "BoltzTraP2, band interpolation and Boltzmann transport (16 atoms, 9 bands, 177 irreducible k-points): 7 s on 4 vCPUs (AMD EPYC).", "BoltzTraP2, band interpolation and search for valleys (16 atoms, 9 bands, 177 irreducible k-points): 3 s on 4 vCPUs (AMD EPYC).", "Together these used 78 vCPU-minutes."]}}